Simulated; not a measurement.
{"property": "adsorption energy", "adsorbate": "N2H4", "adsorbate_name": "hydrazine", "adsorbate_formula": "H4N2", "surface": "bare cubic TaN(100), distorted", "definition": "The energy of the slab with one adsorbate, less those of the relaxed clean slab and the free adsorbate, so that a negative one means binding. It has no zero-point, thermal or spin–orbit term.", "method": "Plane-wave PAW DFT, with a dipole correction and Gaussian smearing of 0.2 eV, extrapolated to none. r²SCAN+rVV10 relaxed the slabs at a cutoff of 570 eV with a Γ-centred 3×3 mesh. rev-vdW-DF2, vdW-DF2 and RPBE each relaxed the lowest structure and its references again, with no search of its own (so a looser form may be lower in it) and with the slab scaled to its own lattice, at 510 eV (570 for vdW-DF2). The free adsorbate is in a box, at Γ with 0.01 eV of smearing. The DFT code's cutoffs are the middle of a smooth edge, and its single points have its search for lower electronic states. The slab's runs have no spin.", "slab": "The slab was cut from the bulk crystal, with 3 atomic layers. The lowest is held at the bulk's places. The best arrangements from annealing with the learned potential PET-MAD-S were at most 0.01 eV lower in DFT. Its cell has 48 Ta and 48 N, and one adsorbate on one side, which is 0.65 per nm².", "search": "The learned potential PET-MAD with D3 and another learned potential proposed poses from 208 starts and 48 further moves. DFT took a few steps in 10 trials, and went on to relax 4. The search was for the whole molecule, and didn't look for its reactions, whose products may lie much lower. Starts were put in contact, so a barrier may lie between the gas and a structure here.", "known_errors": "Against 5 measured energies of small molecules on RuO₂, IrO₂ and TiN, r²SCAN+rVV10 failed our check. It missed them by 0.47 eV on average (41% of their mean), mostly binding too strongly. The other methods' errors in the energies were 31% in rev-vdW-DF2, 17% in vdW-DF2 and 36% in RPBE. Against the RPA on its own structures, on Cu, Ru, Mo and TiN, r²SCAN+rVV10 bound molecules more strongly by 0.42 eV on average (44%, in 38 cases), and atoms and radicals by 0.45 eV (12%, in 17). rev-vdW-DF2 did so by 21% and 13%. In 70 random cases, two searches that were at least as thorough as this one differed by over 0.05 eV in five (by up to 1.2 eV, or about 50%), and in a sixth only one of them found a minimum with the molecule whole. So a lower structure is missed in a few per cent or more. In 25 cases, 1.3 to 2 times the area moved the energy by 0.02 eV on average (1%), and 0.19 at most. On ten metallic faces two more held layers moved CO's and O's energies by 0.06 eV on average (2%), and by 0.13 at most. ", "notes": ["Real cubic TaN has vacancies. This perfect, thin slab distorts, which lifts one top N in four and lowers the energy by about 0.17 eV for each top Ta. That pattern is this cell's, not a measured one, and an adsorbate can change it.", "The energies here count from a higher, metastable form."], "adsorption_energy_eV": {"r²SCAN+rVV10": -1.85, "rev-vdW-DF2": -1.76, "vdW-DF2": -1.27, "RPBE": -0.82}, "agreement": "The 4 functionals agree on the sign. They span 1.03 eV, or 56% of r²SCAN+rVV10's value.", "log10_of_the_desorption_rate_per_s": {"about": "Only an estimate, which takes the binding energy for the barrier. Its prefactor of 1e15 per second is assumed, and could be off by two or three powers of ten. Each 0.1 eV of error in the energy is about another, and r²SCAN+rVV10 mostly binds too strongly, so the true rate is probably higher, and may lie outside the range. A reaction may come first.", "150 °C": {"r²SCAN+rVV10": -7, "range_over_the_functionals": [-7, 5]}, "300 °C": {"r²SCAN+rVV10": -1, "range_over_the_functionals": [-1, 8]}}, "in_r²SCAN+rVV10": {"geometry": {"about": "A bond here is a distance within 0.4 Å of the sum of two covalent radii, or 0.3 Å with H.", "binding": "2 of its N are each bonded to 1 Ta of the surface.", "bonds_to_the_surface": {"adsorbate N (which had bonds to 2 H and 1 N) to surface Ta (which had 5 N among its neighbours)": {"ang": [2.36, 2.36], "bond_index_ICOBI": [0.35, 0.35]}}, "height_of_its_lowest_N_over_the_outermost_N_ang": 1.93, "its_most_changed_bonds_free_and_adsorbed_ang": {"N–N": [[1.434, 1.466]], "N–H": [[1.011, 1.022], [1.011, 1.021], [1.015, 1.019], [1.015, 1.019]]}, "largest_move_in_the_slab_but_for_H_ang": {"N": 0.39}, "shortest_distance_to_its_periodic_images_ang": 10.07}, "parts_of_the_energy_eV": {"straining_the_slab": 0.25, "straining_the_adsorbate": 0.18, "joining_the_two_in_those_shapes": -2.28}, "rVV10's_term_within_the_whole_eV": -0.32, "bader_charges_e": {"net_on_the_adsorbate's_atoms": 0.04, "at_its_closest_bonds_before_and_after": {"adsorbate N (which had bonds to 2 H and 1 N)": [-0.69, -0.77], "surface Ta (which had 5 N among its neighbours)": [1.81, 1.88]}}, "dipole_of_the_free_adsorbate_debye": 1.91, "work_function_clean_and_covered_eV": [3.35, 2.61], "d_band_centre_of_the_clean_site_from_the_fermi_level_eV": {"Ta": 0.54}, "vibrations": {"about": "Harmonic and unscaled. The slab is fixed. Modes against the surface are rough, and those under 100 cm⁻¹ aren't listed.", "free_per_cm": [3555, 3549, 3451, 3439, 1686, 1671, 1332, 1302, 1119, 990, 799, 427], "adsorbed_per_cm": [3465, 3458, 3369, 3348, 1597, 1589, 1396, 1234, 1135, 1126, 913, 590, 522, 416, 306, 180, 159, 146], "change_of_zero_point_energy_on_adsorption_eV": 0.1}, "other_relaxed_structures": [{"binding": "2 of its N are each bonded to 1 Ta of the surface.", "closest_bonds": ["adsorbate N (which had bonds to 2 H and 1 N) to surface Ta (which had 5 N among its neighbours), 2.38 Å", "adsorbate N (which had bonds to 2 H and 1 N) to surface Ta (which had 5 N among its neighbours), 2.38 Å"], "energy_from_the_same_zero_eV": -1.78}], "structure": {"about": "In Å, from the slab's nearest atom, with z along the outward normal.", "cell_ang": [[12.409, 0.0, 0.0], [0.0, 12.409, 0.0], [0.0, 0.0, 22.0]], "adsorbate": ["N -0.30 -2.14 2.23", "N 0.01 -0.71 2.25", "H 0.11 -2.60 3.04", "H -1.31 -2.21 2.29", "H 1.01 -0.64 2.47", "H -0.52 -0.24 2.99"], "nearest_atoms_of_the_slab": ["Ta 0.00 0.00 0.00", "Ta 0.02 -2.86 0.00", "N 1.65 -1.42 0.29", "N -1.69 -1.42 0.03", "N 1.45 1.67 0.34", "Ta -3.32 -3.10 -0.03", "N -1.64 -4.53 0.09", "Ta 3.00 0.20 -0.06", "N 1.44 -4.54 0.33", "N -1.64 1.68 0.09"]}}, "as_the_other_functionals_relaxed_it": {"rev-vdW-DF2": {"lattice_longer_by_percent": 0.4, "bond_from_its_N_to_Ta_ang": 2.35}, "vdW-DF2": {"lattice_longer_by_percent": 2.9, "bond_from_its_N_to_Ta_ang": 2.42, "clean_slab's_largest_move_from_r²SCAN+rVV10's_scaled_one_ang": 0.5, "note": "Relaxed again without the adsorbate, its slab ended 0.05 eV below its first form in this functional, and its energies count from that lower one."}, "RPBE": {"lattice_longer_by_percent": 1.2, "bond_from_its_N_to_Ta_ang": 2.43}}, "orbital_levels_from_the_vacuum_eV": {"about": "An empty level within 1.2 eV of the vacuum is left out.", "r²SCAN+rVV10": {"free_adsorbate": {"highest_filled": -6.03}}}, "runs_below": "They are those on the slab with its adsorbate, and any that ran out of memory. The references' had like inputs, and are left out with their warnings. The first steps were stopped after six on purpose, which the DFT code can call a failure.", "run_times": ["run in the DFT code that needed more memory, 16 runs: 135 to 659 s each on 8 vCPUs (AMD EPYC).", "relaxations with a learned potential, and not DFT (102 atoms): 22 s on one shared H100.", "search for poses with the learned potential PET-MAD-S 1.6.0 and D3 (102 atoms): 1,143 s on 16 vCPUs (AMD EPYC).", "r²SCAN+rVV10 first steps from several poses in the DFT code, 3 runs (102 atoms): 1,068 to 1,925 s each on 16 vCPUs (Intel Xeon).", "r²SCAN+rVV10 relaxation, 4 runs (102 atoms): 515 to 1,014 s each on 16 vCPUs (AMD EPYC).", "r²SCAN+rVV10 forces at displaced structures, for vibrations, in the DFT code (102 atoms): 5,560 s on 16 vCPUs (AMD EPYC).", "r²SCAN+rVV10 single point, 4 runs (102 atoms): 433 to 651 s each on 16 vCPUs (AMD EPYC).", "rev-vdW-DF2 relaxation (102 atoms): 610 s on 16 vCPUs (AMD EPYC).", "rev-vdW-DF2 single point (102 atoms): 143 s on 16 vCPUs (AMD EPYC).", "vdW-DF2 relaxation (102 atoms): 506 s on 16 vCPUs (AMD EPYC).", "vdW-DF2 single point (102 atoms): 168 s on 16 vCPUs (AMD EPYC).", "RPBE relaxation (102 atoms): 1,134 s on 8 vCPUs (AMD EPYC).", "RPBE single point (102 atoms): 130 s on 16 vCPUs (AMD EPYC)."]}